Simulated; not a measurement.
{"formula": "RbPtUSe3", "space_group": "Cmcm", "property": "magnetic ground state among collinear orders", "method": {"name": "r²SCAN+rVV10", "program": "dft", "known_error": "On compounds of Ce, Yb and the actinides in our tests, it told rightly whether a magnet has a net moment or is an antiferromagnet in 29 of 41, and gave moments to 30 of 43 that have no magnetic order. Its competing phases and elements may have used any of our builds. Put on one zero, their energies agreed within 0.13 meV per atom in nine of ten, but about one magnetic run in fifty ended in another state."}, "notes": ["The moments are spins alone, and a site's is that within a sphere whose radius is about 0.4 of its atom's shortest bond.", "A label such as Se1 counts that element's sites, in the structure's order.", "The values with spin–orbit coupling rest on a further run, with no atom moved and the spins started along c. All the others leave it out. A small change in an actinide's spin doesn't show that the coupling matters little.", "A partly filled 5f shell has several states in r²SCAN, and a calculation can end in one that is up to 0.1 eV per atom above the lowest, with another gap and another ranking of the magnetic orders.", "The moments on uranium are the spins alone, without the orbital moment, which opposes the spin and is usually as large or larger. The real moments on uranium, and their order, may be quite different, or they may vanish.", "r²SCAN puts the filled 5f levels of uranium too high and the empty ones too low, which can close a gap.", "r²SCAN+rVV10 can give a metal moments that are too large, or that the real one lacks, and can choose the wrong order."], "caution": "Some of these results are doubtful; see the notes after them.", "values": {"magnetic_order": "antiferromagnetic", "kind_of_order_is_decided_in_this_method": false, "net_moment_μB_per_formula_unit": 0.0, "site_moments_μB": {"Pt": [0.12, -0.12], "U": [1.81, -1.81], "Se1": [0.06, -0.06], "Se2": [0.08, -0.08]}, "with_spin_orbit": {"sizes_of_spin_moments_μB": {"U": 1.62}}, "without_it_on_the_same_k_points": {"sizes_of_spin_moments_μB": {"U": 1.82}}, "list_of_orders": [{"order": "the ground state's order (spins opposed in none of the U–U pairs at 3.98 Å, none at 5.25 Å and all at 7.91 Å)", "energy_meV_per_magnetic_atom": -0.8}, {"order": "parallel spins", "energy_meV_per_magnetic_atom": 0}, {"order": "spins opposed in none of the U–U pairs at 3.98 Å, half at 5.25 Å and all at 7.91 Å", "energy_meV_per_magnetic_atom": 12.4}, {"order": "spins opposed in none of the U–U pairs at 3.98 Å, half at 5.25 Å and none at 7.91 Å", "energy_meV_per_magnetic_atom": 14.8}, {"order": "spins opposed in all of the U–U pairs at 3.98 Å, all at 5.25 Å and half at 7.91 Å", "energy_meV_per_magnetic_atom": 50}]}, "structure": {"cell": {"a": 3.98, "b": 15.32, "c": 10.499}, "sites": [["Rb", "4c", 0, 0.2519, 0.25], ["Pt", "4c", 0, 0.5318, 0.25], ["U", "4a", 0, 0, 0], ["Se", "4c", 0, 0.9336, 0.25], ["Se", "8f", 0, 0.3718, 0.5526]], "relaxed_in": "r²SCAN+rVV10", "starting_structure": "a calculated one from the Alexandria database"}, "ground_state": {"method": "r²SCAN+rVV10", "program": "dft", "energy_above_hull_meV_per_atom": 34}, "notes_on_the_results": {"notes": ["By their coarse meshes of k-points, the list's energies can be several meV off.", "The magnetic order is undecided, since the lowest states are too close to rank with confidence. One of them has a net moment of 1.6 μB per formula unit, and the values are for another. Spins are parallel out to 6.59 Å, and opposed in all of the U–U pairs at 7.91 Å and in none at 7.96 Å. The spins form alternating (010) layers, 7.7 Å apart.", "This is the lowest state found from ten collinear starts. The list's distances and energies, per U, are from rougher runs with fewer k-points, on the structure relaxed from parallel spins. With the full k-points, and relaxed only where that promised a gain, this state lies 0.8 meV per U below parallel spins. Relaxing this order promised next to no gain, so its structure is the one to which the parallel start relaxed. The list leaves out further states, from +64 up."]}}